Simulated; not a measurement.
{"formula": "LaPt2P2", "space_group": "P4/nmm", "property": "plasma frequency and Fermi velocity", "method": {"name": "r²SCAN", "program": "The DFT code and BoltzTraP2 26.3.1", "known_error": "In our tests on 28 metals, its plasma frequencies missed the measured ones by 13% in the median and were mostly too high, most of all in the magnets Fe and FeSn, at 1.7 and 2.6 times the measured."}, "notes": ["BoltzTraP2 interpolated the bands from 720 irreducible k-points. The sums over the Fermi surface are at 300 K, without spin–orbit coupling. The plasma frequency is Drude's, unscreened. All electrons are taken to have one mean free path λ, which isn't calculated. Correlations that make electrons heavier are left out."], "caution": "The crystal's structure or ground state is in some doubt; see the notes after the results.", "values": {"plasma_frequency_eV": 3.81, "rms_fermi_velocity_1e5_m_per_s": 6.41, "resistivity_times_mean_free_path_1e-16_ohm_m2": 22.5, "lowest_plasma_frequency_eV": 2.66, "highest_plasma_frequency_eV": 4.27, "resistivity_times_mean_free_path_along_best_axis_1e-16_ohm_m2": 17.6, "resistivity_times_mean_free_path_along_worst_axis_1e-16_ohm_m2": 50.8}, "structure": {"origin_choice": 2, "cell": {"a": 4.361, "c": 9.485}, "sites": [["La", "2c", 0.25, 0.25, 0.2527], ["Pt", "2a", 0.75, 0.25, 0], ["Pt", "2c", 0.25, 0.25, 0.6115], ["P", "2b", 0.75, 0.25, 0.5], ["P", "2c", 0.25, 0.25, 0.8684]], "relaxed_in": "r²SCAN", "starting_structure": "a calculated one from the Alexandria database"}, "ground_state": {"method": "r²SCAN", "program": "dft", "energy_above_hull_meV_per_atom": 95, "magnetic_order": "none"}, "notes_on_the_results": {"notes": ["The plasma frequency is 4.27 eV in the ab plane and 2.66 along c, with a root mean square of 3.81. On their own k-mesh, these sums have 0.24 states per eV and atom at the Fermi level.", "The resistivity times λ is 17.6 × 10⁻¹⁶ Ω m² in the ab plane and 50.8 along c, with a harmonic mean of 22.5.", "The remaining notes are on the crystal's structure and ground state.", "Another structure of this formula, one built by analogy with a form of PrPt₂P₂, in space group I4/mmm, lies 11 meV per atom below the crystal."]}, "run_times": {"this_property": ["r²SCAN single point with band energies (10 atoms, 294 k-points, bands at 50 k-points): 38 s on 4 vCPUs (Intel Xeon).", "r²SCAN single point with band energies, 6 runs (10 atoms, 294 k-points): from 11 s (bands at 126 k-points) to 32 s (bands at 320 k-points) on 16 vCPUs (Intel Xeon), summing to 2.1 min.", "BoltzTraP2, band interpolation and Boltzmann transport, 4 runs (10 atoms, 5 bands): from 4 s (50 irreducible k-points) to 11 s (720 irreducible k-points) on 4 vCPUs (AMD EPYC), summing to 29 s.", "Together these used 38 vCPU-minutes."]}}